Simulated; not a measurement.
{"series": "Ions by the loss of F from SiF₃₋ₙClₙ, in the gas", "what_changes": "the number of F ligands that Cl replaces, n", "about": "These values are gathered from the members' own records, and the series may have further members that aren't given here. A pair of members is compared in the methods that have both. The methods disagree on it if two put it in opposite orders, each by more than any stated margin, and it's otherwise too close to tell if one is within that margin. Signs are counted likewise. A percentage is null where the mean size is within the margin. Agreement between methods doesn't show that they're right.", "quantities": [{"quantity": "the threshold at 0 K of dissociative attachment, with the electron on what is lost, in eV", "methods_and_checks": ["A threshold is the least energy that an electron has to bring for the parts at rest, with no barrier or resonance calculated, and a negative one means that the step gives out energy. Single points in PySCF, in a triple-zeta basis with diffuse functions (quadruple zeta for CCSD(T)), on ωB97X-D3(BJ) structures, with a shared spin–orbit shift and, unless the value is vertical, zero-point energy. A member may never have been made. Each ion has the lowest form that any start reached. Other isomers weren't searched for, and may lie lower. Thresholds of attachment aren't checked against measurements."], "members": [{"member": "e⁻ + SiF3 → SiF2 + F⁻", "ωB97M-V": 0.94, "PBE0-D3(BJ)": 1.29, "r²SCAN-D4": 1.5, "B2GP-PLYP-D3(BJ)": 1.16, "CCSD(T)": 1.16}, {"member": "e⁻ + SiF2Cl → SiFCl + F⁻", "ωB97M-V": 1.06, "PBE0-D3(BJ)": 1.37, "r²SCAN-D4": 1.57, "B2GP-PLYP-D3(BJ)": 1.25, "CCSD(T)": 1.24}, {"member": "e⁻ + SiFCl2 → SiCl2 + F⁻", "ωB97M-V": 1.13, "PBE0-D3(BJ)": 1.41, "r²SCAN-D4": 1.6, "B2GP-PLYP-D3(BJ)": 1.29, "CCSD(T)": 1.28}], "agreement": {"margin": 0.05, "all methods": {"on_each_member's_sign": {"agree": 3, "disagree": 0}, "on_each_pair's_order": {"agree": 2, "disagree": 0, "too_close_to_tell": 1}}, "PBE0-D3(BJ) against ωB97M-V": {"on_each_member's_sign": {"agree": 3, "disagree": 0}, "on_each_pair's_order": {"agree": 2, "disagree": 0, "too_close_to_tell": 1}, "mean_difference": 0.313, "mean_absolute_difference_as_percent_of_the_mean_size": 30.0, "mean_absolute_difference_in_changes_between_members_as_percent_of_their_mean_size": 36.8}, "r²SCAN-D4 against ωB97M-V": {"on_each_member's_sign": {"agree": 3, "disagree": 0}, "on_each_pair's_order": {"agree": 2, "disagree": 0, "too_close_to_tell": 1}, "mean_difference": 0.513, "mean_absolute_difference_as_percent_of_the_mean_size": 49.2, "mean_absolute_difference_in_changes_between_members_as_percent_of_their_mean_size": 47.4}, "B2GP-PLYP-D3(BJ) against ωB97M-V": {"on_each_member's_sign": {"agree": 3, "disagree": 0}, "on_each_pair's_order": {"agree": 2, "disagree": 0, "too_close_to_tell": 1}, "mean_difference": 0.19, "mean_absolute_difference_as_percent_of_the_mean_size": 18.2, "mean_absolute_difference_in_changes_between_members_as_percent_of_their_mean_size": 31.6}, "CCSD(T) against ωB97M-V": {"on_each_member's_sign": {"agree": 3, "disagree": 0}, "on_each_pair's_order": {"agree": 2, "disagree": 0, "too_close_to_tell": 1}, "mean_difference": 0.183, "mean_absolute_difference_as_percent_of_the_mean_size": 17.6, "mean_absolute_difference_in_changes_between_members_as_percent_of_their_mean_size": 36.8}}}, {"quantity": "the threshold at 0 K of dissociative ionisation, in eV", "methods_and_checks": ["A threshold is the least energy that an electron has to bring for the parts at rest, with no barrier or resonance calculated, and a negative one means that the step gives out energy. Single points in PySCF, in a triple-zeta basis with diffuse functions (quadruple zeta for CCSD(T)), on ωB97X-D3(BJ) structures, with a shared spin–orbit shift and, unless the value is vertical, zero-point energy. A member may never have been made. Each ion has the lowest form that any start reached. Other isomers weren't searched for, and may lie lower. The check that follows covers only the members that are marked as within it. On 16 measured thresholds of dissociative ionisation (of halomethanes, three hydrides and three carbonyls), ωB97M-V is off by a mean of 0.25 eV (2.1%), which passes the limit of 3% that was set beforehand, as do its trends."], "members": [{"member": "e⁻ + SiF3 → SiF2⁺ + F + 2 e⁻", "ωB97M-V": 15.06, "PBE0-D3(BJ)": 15.12, "r²SCAN-D4": 15.23, "B2GP-PLYP-D3(BJ)": 15.15, "CCSD(T)": 15.27}, {"member": "e⁻ + SiF2Cl → SiFCl⁺ + F + 2 e⁻", "ωB97M-V": 14.51, "PBE0-D3(BJ)": 14.55, "r²SCAN-D4": 14.67, "B2GP-PLYP-D3(BJ)": 14.59, "CCSD(T)": 14.7}, {"member": "e⁻ + SiFCl2 → SiCl2⁺ + F + 2 e⁻", "ωB97M-V": 14.09, "PBE0-D3(BJ)": 14.09, "r²SCAN-D4": 14.22, "B2GP-PLYP-D3(BJ)": 14.14, "CCSD(T)": 14.25}], "agreement": {"margin": 0.05, "all methods": {"on_each_member's_sign": {"agree": 3, "disagree": 0}, "on_each_pair's_order": {"agree": 3, "disagree": 0}}, "PBE0-D3(BJ) against ωB97M-V": {"on_each_member's_sign": {"agree": 3, "disagree": 0}, "on_each_pair's_order": {"agree": 3, "disagree": 0}, "mean_difference": 0.0333, "mean_absolute_difference_as_percent_of_the_mean_size": 0.2, "mean_absolute_difference_in_changes_between_members_as_percent_of_their_mean_size": 6.2}, "r²SCAN-D4 against ωB97M-V": {"on_each_member's_sign": {"agree": 3, "disagree": 0}, "on_each_pair's_order": {"agree": 3, "disagree": 0}, "mean_difference": 0.153, "mean_absolute_difference_as_percent_of_the_mean_size": 1.1, "mean_absolute_difference_in_changes_between_members_as_percent_of_their_mean_size": 4.1}, "B2GP-PLYP-D3(BJ) against ωB97M-V": {"on_each_member's_sign": {"agree": 3, "disagree": 0}, "on_each_pair's_order": {"agree": 3, "disagree": 0}, "mean_difference": 0.0733, "mean_absolute_difference_as_percent_of_the_mean_size": 0.5, "mean_absolute_difference_in_changes_between_members_as_percent_of_their_mean_size": 4.1}, "CCSD(T) against ωB97M-V": {"on_each_member's_sign": {"agree": 3, "disagree": 0}, "on_each_pair's_order": {"agree": 3, "disagree": 0}, "mean_difference": 0.187, "mean_absolute_difference_as_percent_of_the_mean_size": 1.3, "mean_absolute_difference_in_changes_between_members_as_percent_of_their_mean_size": 5.2}}}, {"quantity": "the threshold at 0 K of dissociative attachment, with the electron on what remains, in eV", "methods_and_checks": ["A threshold is the least energy that an electron has to bring for the parts at rest, with no barrier or resonance calculated, and a negative one means that the step gives out energy. Single points in PySCF, in a triple-zeta basis with diffuse functions (quadruple zeta for CCSD(T)), on ωB97X-D3(BJ) structures, with a shared spin–orbit shift and, unless the value is vertical, zero-point energy. A member may never have been made. Each ion has the lowest form that any start reached. Other isomers weren't searched for, and may lie lower. Thresholds of attachment aren't checked against measurements."], "members": [{"member": "e⁻ + SiF3 → SiF2⁻ + F", "ωB97M-V": 4.07, "PBE0-D3(BJ)": 4.05, "r²SCAN-D4": 4.29, "B2GP-PLYP-D3(BJ)": 4.24, "CCSD(T)": 4.25}, {"member": "e⁻ + SiF2Cl → SiFCl⁻ + F", "ωB97M-V": 3.73, "PBE0-D3(BJ)": 3.69, "r²SCAN-D4": 3.91, "B2GP-PLYP-D3(BJ)": 3.85, "CCSD(T)": 3.85}, {"member": "e⁻ + SiFCl2 → SiCl2⁻ + F", "ωB97M-V": 3.39, "PBE0-D3(BJ)": 3.33, "r²SCAN-D4": 3.55, "B2GP-PLYP-D3(BJ)": 3.48, "CCSD(T)": 3.46}], "agreement": {"margin": 0.05, "all methods": {"on_each_member's_sign": {"agree": 3, "disagree": 0}, "on_each_pair's_order": {"agree": 3, "disagree": 0}}, "PBE0-D3(BJ) against ωB97M-V": {"on_each_member's_sign": {"agree": 3, "disagree": 0}, "on_each_pair's_order": {"agree": 3, "disagree": 0}, "mean_difference": -0.04, "mean_absolute_difference_as_percent_of_the_mean_size": 1.1, "mean_absolute_difference_in_changes_between_members_as_percent_of_their_mean_size": 5.9}, "r²SCAN-D4 against ωB97M-V": {"on_each_member's_sign": {"agree": 3, "disagree": 0}, "on_each_pair's_order": {"agree": 3, "disagree": 0}, "mean_difference": 0.187, "mean_absolute_difference_as_percent_of_the_mean_size": 5.0, "mean_absolute_difference_in_changes_between_members_as_percent_of_their_mean_size": 8.8}, "B2GP-PLYP-D3(BJ) against ωB97M-V": {"on_each_member's_sign": {"agree": 3, "disagree": 0}, "on_each_pair's_order": {"agree": 3, "disagree": 0}, "mean_difference": 0.127, "mean_absolute_difference_as_percent_of_the_mean_size": 3.4, "mean_absolute_difference_in_changes_between_members_as_percent_of_their_mean_size": 11.8}, "CCSD(T) against ωB97M-V": {"on_each_member's_sign": {"agree": 3, "disagree": 0}, "on_each_pair's_order": {"agree": 3, "disagree": 0}, "mean_difference": 0.123, "mean_absolute_difference_as_percent_of_the_mean_size": 3.3, "mean_absolute_difference_in_changes_between_members_as_percent_of_their_mean_size": 16.2}}}]}